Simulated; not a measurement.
{"formula": "Co2MnGe", "space_group": "Fm-3m", "property": "vacancy", "of": {"defect": "Co vacancy", "charge": 0}, "method": {"name": "r²SCAN supercell, relaxed in a fixed cell", "program": "dft", "known_error": "In 25 pure metals the vacancy's energy was 0.3 eV from the measured one on average and up to 1.1 eV off; no alloy or metallic compound was checked, and of magnetic compounds only two oxides, whose O vacancies were 0.3 and 0.9 eV too high."}, "notes": ["It is in a ferromagnetic supercell of 64 atoms that repeats every 9.8 Å.", "In the compound the chemical potential of Co is at most its element's, and wherever it is lower, the vacancy costs less by as much.", "The remaining notes are on the crystal's structure and ground state.", "r²SCAN can give a metal moments that are too large, or that the real one lacks, and can choose the wrong order."], "structure": {"cell": {"a": 5.685}, "sites": [["Co", "8c", 0.25, 0.25, 0.25], ["Mn", "4a", 0, 0, 0], ["Ge", "4b", 0.5, 0.5, 0.5]], "relaxed_in": "r²SCAN", "starting_structure": "a calculated one from the Materials Project"}, "values": {"formation_energy_with_its_atom_put_in_its_element_eV": 1.17, "the_same_with_no_atom_moved_eV": 1.35, "element_as": "ferromagnetic fcc Co (space group Fm-3m, lower in r²SCAN than its usual form)", "change_of_net_moment_muB": -2.0}, "ground_state": {"method": "r²SCAN", "program": "dft", "energy_above_hull_meV_per_atom": 0, "magnetic_order": "ferromagnetic"}, "notes_on_the_results": {"notes": ["Relaxing moves the nearest atoms: 4 Mn by 0.12 Å inwards on average; 4 Ge by 0.05 Å inwards on average; 6 Co by 0.04 Å outwards on average.", "A learned potential (PET-OMat) gave DFT its first guess, and found no other low minimum by pushing the atoms around this vacancy."]}, "run_times": {"this_property": ["The learned potential PET-OMat, relaxations of a supercell with a vacancy (63 atoms, 1 defect position): 23 s on 16 vCPUs (AMD EPYC).", "r²SCAN relaxation in a fixed cell, 2 runs (3×3×3 k-mesh, spin-polarised, 4 steps): 65 s (63 atoms) and 66 s (64 atoms) on 16 vCPUs (AMD EPYC).", "r²SCAN single point, 2 runs (4 atoms, spin-polarised): 6 s (432 k-points) and 8 s (3,456 k-points) on 4 vCPUs (AMD EPYC).", "r²SCAN single point, 2 runs (63 atoms, spin-polarised): 40 s (3×3×3 k-mesh) and 3.0 min (6×6×6 k-mesh) on 16 vCPUs (AMD EPYC).", "Together these used 1.7 vCPU-hours.", "Its runs, timed or not, include those on the perfect crystal, but not any shared ones behind its element's energy."]}}